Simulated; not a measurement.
{"property": "hyperfine couplings of a paramagnetic defect, as ESR and ENDOR would see them", "host": "wurtzite ZnO", "formula": "ZnO", "defect": "Al on a site of Zn next to a vacancy of Zn", "symbol": "Al_Zn–v_Zn", "charge": 0, "spin_S": "1/2", "method": "Every coupling is calculated by DFT, and not measured, in the plane-wave PAW program VASP 6.6.1 (a patched build), with the tensors as in Szász, Hornos, Marsman and Gali (Phys. Rev. B 88, 075202). Each is under its method's name: the screened hybrid HSE06; DD-PBE0, an unscreened hybrid with a share of 1/ε∞ = 0.229 of exact exchange (with ε∞ from r²SCAN in our DFT code); the meta-GGA r²SCAN; or the GGA PBEsol. With less exact exchange a trapped carrier tends to spread further. The cell has 140 sites, on r²SCAN's lattice from our DFT code, with the Γ point alone, a cutoff of 400 eV and the PAW files Al_GW, O and Zn_GW. The starting structure and the spin came from an earlier search over sites, shapes and spins, in r²SCAN and HSE06 in our DFT code. HSE06 relaxed it at that spin, aiming at forces under 0.05 eV/Å. Each method was then made self-consistent at that one structure and spin, from HSE06's orbitals. To show the one k-point's error, which is probably smaller in the hybrids, PBEsol was also run on a 2×2×2 Monkhorst–Pack mesh. The contact term includes VASP's perturbative term for the core's polarisation at O, which VASP finds with a GGA's potential in every method. It leaves out the frozen core's polarisation at Al and Zn. The calculation is scalar-relativistic, with no spin–orbit coupling, and so has no g shift and no orbital term. It has no vibrations either. Nuclear spins, moments and abundances are from EasySpin's table, after Stone (IAEA INDC(NDS)-0658 and 0650). For Zn the quadrupole moment is from Stone's later table (INDC(NDS)-0833).", "lab_check": "For nuclei other than transition-metal guests' own, the method passed its check against 73 measured couplings of 45 centres: HSE06's median error in a coupling's size was 7%, with 65 within 30%. DD-PBE0's was 7%, r²SCAN's 10% and PBEsol's 19%. HSE06's median error in 16 measured quadrupole couplings' sizes was 8%, and 58 of 71 centres had the point group of their source's model. Signs weren't checked, and many of the measured values were read from abstracts or from others' tables. Another 8 measured centres have no finished calculation.", "known_error": "In tests in HSE06 on a few centres, the largest coupling of the atom with the most spin changed by up to 7% in a cell twice as large (5 centres, in SiC, AlN, Si₃N₄ and HfO₂), by up to 3% with a higher cutoff and finer grids (9 centres), and by under 1% when relaxed further (10). In the first two of those tests, weaker couplings changed by up to 11% and 6%. All of those were at the Γ point. For five more centres in smaller cells of InGaZnO₄, In₂O₃ and ZnO, three of them at a mean-value point, the higher cutoff and finer grids changed none by over 4%. In narrower gaps the spin reaches further, and the errors are larger: for Se⁺ in Si, in PBEsol, 512 sites on a mesh changed the nearest Si's coupling by about 20%, and a weaker one by over a factor of two. Each PAW file was tested on a few small radicals or free ions, against all-electron X2C in PySCF in the same functional, with the coupling's operator by our own code. Each isotope below has VASP's error in a for the worst test with s-like spin, and for the worst with pure p or d spin, whose a comes from polarisation alone, where there was such a test. Those errors are percentages of the all-electron HSE06 value, and a positive one lies on the side away from zero. With p or d spin, much of r²SCAN's and PBEsol's difference from HSE06 in a is this error in the core's treatment, so b and the atoms' spins compare the functionals more fairly. The field gradients weren't tested in that way. Quadrupole couplings of B, Zn, Ga, Ge and In may be somewhat off. Searching 61 defects again, with three times the random moves, found a lower state at 7 of their 183 stable charges (4%).", "definitions": "Couplings are for H = S·A·I, with the state's whole spin S, and include the sign of the isotope's magnetic moment. The isotropic part a is the contact term. The axial part b is half of the dipolar principal value of largest size, so an axial tensor has a + 2b along its axis and a − b across it. At g = 2, 28.0 MHz splits a line by 1 mT. Vzz is the electric field gradient's principal value of largest size, and η is |Vxx − Vyy|/|Vzz|. In the methods other than HSE06, b and Vzz are from the principal values whose axes lie nearest to HSE06's. An atom's spin is the net spin, in electrons, of all the space that is nearer to it than to any other atom, so a vacancy's is shared among its neighbours. The parts by angular momentum are those within its PAW sphere, which misses much of a diffuse orbital and can take in some of a neighbour's. Places are in Å from the defect's middle. They and the axes are in the Cartesian frame of the primitive cell below. A small v is a vacancy.", "notes": ["The quadrupole coupling of Al may be somewhat too small, through its PAW file."], "structure_in_HSE06": {"in_words": "One Al lies on a 4-fold site of Zn, with 4 O at 1.73 to 1.80 Å. A 4-fold site of Zn is empty, 3.25 Å from the Al.", "atoms_as_element_x_y_z_spin": ["Al 1.62 -0.01 0.00 0.00", "O 0.32 -0.96 -0.63 0.00", "O 1.63 1.69 -0.56 0.00", "O 1.63 0.01 1.79 0.00", "O 3.14 -0.82 -0.55 0.00", "O -1.65 1.98 -0.67 0.02", "O -1.64 0.00 2.20 0.01", "O -3.48 -1.06 -0.72 0.87"]}, "spin_on_all_atoms_by_element": {"HSE06": {"Al": 0.0, "O": 0.98, "Zn": 0.02}, "DD-PBE0": {"Al": 0.0, "O": 0.98, "Zn": 0.02}, "r²SCAN": {"Al": 0.0, "O": 0.92, "Zn": 0.08}, "PBEsol": {"Al": 0.0, "O": 0.87, "Zn": 0.13}, "PBEsol on the mesh": {"Al": 0.0, "O": 0.88, "Zn": 0.12}}, "isotopes": {"²⁷Al": {"I": "5/2", "γ/2π_MHz/T": 11.103, "Q_barn": 0.1466, "natural_abundance_percent": 100.0, "tests_on_radicals": {"with s-like spin": {"all_electron_a_in_HSE06_MHz": 640, "VASP's_error_percent": {"HSE06": -1, "r²SCAN": -5, "PBEsol": 0}}, "with pure p spin": {"all_electron_a_in_HSE06_MHz": -118, "VASP's_error_percent": {"HSE06": 4, "r²SCAN": 11, "PBEsol": -4}}, "VASP's_error_in_b_in_HSE06_percent": 0}}, "¹⁷O": {"I": "5/2", "γ/2π_MHz/T": -5.774, "Q_barn": -0.0256, "natural_abundance_percent": 0.038, "tests_on_radicals": {"with s-like spin": {"all_electron_a_in_HSE06_MHz": -275, "VASP's_error_percent": {"HSE06": 3, "r²SCAN": 15, "PBEsol": 6}}, "with pure p spin": {"all_electron_a_in_HSE06_MHz": -58.8, "VASP's_error_percent": {"HSE06": 5, "r²SCAN": 69, "PBEsol": 19}}, "VASP's_error_in_b_in_HSE06_percent": 2}}, "⁶⁷Zn": {"I": "5/2", "γ/2π_MHz/T": 2.669, "Q_barn": 0.122, "natural_abundance_percent": 4.1, "tests_on_radicals": {"with s-like spin": {"all_electron_a_in_HSE06_MHz": 577, "VASP's_error_percent": {"HSE06": -2, "r²SCAN": -1, "PBEsol": 0}}, "VASP's_error_in_b_in_HSE06_percent": 3}}}, "about_the_shells": "No symmetry was imposed on the runs. The approximate point group has those of the crystal's operations that keep the nearby atoms within 0.07 Å (0.2 Å in a flexible network, if its bonds match), and the main spins and their couplings within 15%, in HSE06 or on a mesh if one was run. Spins and tensors are averaged over it, since the supercell and its k-point often have less symmetry than the defect. Where they split like nuclei by more than that, the group found is too low. A shell is the nuclei of one element that lie about as far from the defect's middle and whose principal values match within about 5% of the largest, by symmetry or by chance. Its values are their mean, and its place, neighbours and axis are those of one of them. Only the defect's own atoms, those with the most spin and the most strongly coupled are given, and none that lies nearly as close to the defect's image in the next cell. The values are for one frozen structure, whose spin can be gathered on fewer atoms than ESR finds. A real centre that hops or tunnels between like distortions shows their average, and one on another of the host's sites may differ.", "approximate_point_group": "C1", "shells": [{"nucleus": "²⁷Al", "count": 1, "role": "the defect's own", "place_Å": "1.62 -0.01 0.00", "from_the_nearest_atom_with_the_most_spin_Å": 5.26, "neighbours": "4 O at 1.73 to 1.80 Å", "spin_on_each_atom": {"HSE06": 0.0, "DD-PBE0": 0.0, "r²SCAN": 0.0, "PBEsol": 0.0, "PBEsol on the mesh": 0.0}, "isotropic_a_MHz": {"HSE06": -0.17, "DD-PBE0": -0.17, "r²SCAN": -0.31, "PBEsol": -0.33, "PBEsol on the mesh": -0.34}, "axial_b_MHz": {"HSE06": 0.14, "DD-PBE0": 0.13, "r²SCAN": 0.1, "PBEsol": 0.08, "PBEsol on the mesh": 0.08}, "principal_values_in_HSE06_MHz": [-0.32, -0.29, 0.1], "axis_of_b_in_HSE06": "0.95 0.24 0.18", "quadrupole_coupling_eQVzz/h_MHz": {"HSE06": -6.19, "DD-PBE0": -6.18, "r²SCAN": -6.0, "PBEsol": -6.05, "PBEsol on the mesh": -6.03}, "η_in_HSE06": 0.12}, {"nucleus": "¹⁷O", "count": 1, "role": "the one with the most spin in HSE06", "place_Å": "-3.48 -1.06 -0.72", "neighbours": "3 Zn at 2.00 to 2.01 Å", "spin_on_each_atom": {"HSE06": 0.867, "DD-PBE0": 0.852, "r²SCAN": 0.558, "PBEsol": 0.407, "PBEsol on the mesh": 0.428}, "spin_in_its_sphere_in_HSE06": {"s": 0.013, "p": 0.688}, "isotropic_a_MHz": {"HSE06": -55.1, "DD-PBE0": -52.5, "r²SCAN": -68.3, "PBEsol": -16.9, "PBEsol on the mesh": -17.9}, "core's_part_of_a_in_HSE06_MHz": 109, "axial_b_MHz": {"HSE06": -127, "DD-PBE0": -125, "r²SCAN": -82.4, "PBEsol": -58.1, "PBEsol on the mesh": -60.6}, "principal_values_in_HSE06_MHz": [-308, 71.5, 71.4], "axis_of_b_in_HSE06": "0.81 0.49 0.32", "quadrupole_coupling_eQVzz/h_MHz": {"HSE06": -13.3, "DD-PBE0": -13.0, "r²SCAN": -6.61, "PBEsol": -3.1, "PBEsol on the mesh": -3.35}, "η_in_HSE06": 0.0}, {"nucleus": "⁶⁷Zn", "count": 1, "place_Å": "-3.22 -2.89 0.07", "from_the_nearest_atom_with_the_most_spin_Å": 2.0, "neighbours": "4 O at 1.94 to 2.00 Å", "spin_on_each_atom": {"HSE06": 0.005, "DD-PBE0": 0.006, "r²SCAN": 0.011, "PBEsol": 0.013, "PBEsol on the mesh": 0.013}, "spin_in_its_sphere_in_HSE06": {"s": -0.005, "p": -0.006, "d": 0.016}, "isotropic_a_MHz": {"HSE06": -18.6, "DD-PBE0": -18.7, "r²SCAN": -19.3, "PBEsol": -13.9, "PBEsol on the mesh": -13.8}, "axial_b_MHz": {"HSE06": -1.73, "DD-PBE0": -1.82, "r²SCAN": -2.23, "PBEsol": -2.15, "PBEsol on the mesh": -2.04}, "principal_values_in_HSE06_MHz": [-22.1, -17.3, -16.5], "axis_of_b_in_HSE06": "-0.49 0.26 0.83", "quadrupole_coupling_eQVzz/h_MHz": {"HSE06": 14.4, "DD-PBE0": 14.4, "r²SCAN": 11.6, "PBEsol": 10.2, "PBEsol on the mesh": 10.3}, "η_in_HSE06": 0.37}, {"nucleus": "⁶⁷Zn", "count": 1, "place_Å": "-4.93 0.09 0.06", "from_the_nearest_atom_with_the_most_spin_Å": 2.0, "neighbours": "4 O at 1.93 to 2.00 Å", "spin_on_each_atom": {"HSE06": 0.004, "DD-PBE0": 0.005, "r²SCAN": 0.009, "PBEsol": 0.012, "PBEsol on the mesh": 0.012}, "spin_in_its_sphere_in_HSE06": {"s": -0.005, "p": -0.007, "d": 0.015}, "isotropic_a_MHz": {"HSE06": -17.9, "DD-PBE0": -17.9, "r²SCAN": -17.9, "PBEsol": -13.3, "PBEsol on the mesh": -13.5}, "axial_b_MHz": {"HSE06": -1.62, "DD-PBE0": -1.7, "r²SCAN": -1.83, "PBEsol": -1.71, "PBEsol on the mesh": -1.69}, "principal_values_in_HSE06_MHz": [-21.1, -16.9, -15.7], "axis_of_b_in_HSE06": "-0.02 -0.53 0.85", "quadrupole_coupling_eQVzz/h_MHz": {"HSE06": 14.5, "DD-PBE0": 14.4, "r²SCAN": 11.8, "PBEsol": 10.7, "PBEsol on the mesh": 10.7}, "η_in_HSE06": 0.44}, {"nucleus": "⁶⁷Zn", "count": 1, "place_Å": "-3.22 -0.91 -2.71", "from_the_nearest_atom_with_the_most_spin_Å": 2.01, "neighbours": "4 O at 1.93 to 2.01 Å", "spin_on_each_atom": {"HSE06": 0.007, "DD-PBE0": 0.008, "r²SCAN": 0.014, "PBEsol": 0.016, "PBEsol on the mesh": 0.017}, "spin_in_its_sphere_in_HSE06": {"s": -0.004, "p": -0.007, "d": 0.018}, "isotropic_a_MHz": {"HSE06": -17.2, "DD-PBE0": -17.3, "r²SCAN": -17.8, "PBEsol": -12.8, "PBEsol on the mesh": -13.2}, "axial_b_MHz": {"HSE06": 2.12, "DD-PBE0": 2.23, "r²SCAN": 2.69, "PBEsol": 2.49, "PBEsol on the mesh": 2.53}, "principal_values_in_HSE06_MHz": [-19.8, -18.9, -13.0], "axis_of_b_in_HSE06": "-0.63 -0.36 0.69", "quadrupole_coupling_eQVzz/h_MHz": {"HSE06": 14.2, "DD-PBE0": 14.0, "r²SCAN": 9.28, "PBEsol": 7.41, "PBEsol on the mesh": 7.64}, "η_in_HSE06": 0.13}, {"nucleus": "¹⁷O", "count": 1, "place_Å": "-4.85 -3.73 -0.63", "from_the_nearest_atom_with_the_most_spin_Å": 3.0, "neighbours": "4 Zn at 1.96 to 1.99 Å", "spin_on_each_atom": {"HSE06": 0.031, "DD-PBE0": 0.033, "r²SCAN": 0.043, "PBEsol": 0.042, "PBEsol on the mesh": 0.04}, "spin_in_its_sphere_in_HSE06": {"s": 0.001, "p": 0.029}, "isotropic_a_MHz": {"HSE06": -4.42, "DD-PBE0": -4.14, "r²SCAN": -5.06, "PBEsol": -1.47, "PBEsol on the mesh": -2.11}, "core's_part_of_a_in_HSE06_MHz": 4.8, "axial_b_MHz": {"HSE06": -5.77, "DD-PBE0": -6.06, "r²SCAN": -7.62, "PBEsol": -7.04, "PBEsol on the mesh": -6.55}, "principal_values_in_HSE06_MHz": [-16.0, 1.38, 1.33], "axis_of_b_in_HSE06": "0.60 0.80 0.05", "quadrupole_coupling_eQVzz/h_MHz": {"HSE06": -0.57, "DD-PBE0": -0.6, "r²SCAN": -0.64, "PBEsol": -0.52, "PBEsol on the mesh": -0.52}, "η_in_HSE06": 0.31}, {"nucleus": "¹⁷O", "count": 1, "place_Å": "-6.47 -0.92 -0.62", "from_the_nearest_atom_with_the_most_spin_Å": 3.0, "neighbours": "4 Zn at 1.97 to 1.99 Å", "spin_on_each_atom": {"HSE06": 0.029, "DD-PBE0": 0.03, "r²SCAN": 0.037, "PBEsol": 0.035, "PBEsol on the mesh": 0.037}, "spin_in_its_sphere_in_HSE06": {"s": 0.001, "p": 0.027}, "isotropic_a_MHz": {"HSE06": -3.94, "DD-PBE0": -3.71, "r²SCAN": -3.92, "PBEsol": -0.76, "PBEsol on the mesh": -1.76}, "core's_part_of_a_in_HSE06_MHz": 4.45, "axial_b_MHz": {"HSE06": -5.39, "DD-PBE0": -5.64, "r²SCAN": -6.63, "PBEsol": -6.01, "PBEsol on the mesh": -6.14}, "principal_values_in_HSE06_MHz": [-14.7, 1.49, 1.42], "axis_of_b_in_HSE06": "0.99 0.14 0.05", "quadrupole_coupling_eQVzz/h_MHz": {"HSE06": -0.47, "DD-PBE0": -0.49, "r²SCAN": -0.57, "PBEsol": -0.57, "PBEsol on the mesh": -0.48}, "η_in_HSE06": 0.58}, {"nucleus": "⁶⁷Zn", "count": 1, "place_Å": "-4.86 -5.61 0.01", "from_the_nearest_atom_with_the_most_spin_Å": 4.81, "neighbours": "4 O at 1.97 to 1.98 Å", "spin_on_each_atom": {"HSE06": 0.001, "DD-PBE0": 0.002, "r²SCAN": 0.003, "PBEsol": 0.004, "PBEsol on the mesh": 0.004}, "spin_in_its_sphere_in_HSE06": {"p": 0.001, "d": 0.001}, "isotropic_a_MHz": {"HSE06": -1.64, "DD-PBE0": -1.74, "r²SCAN": -3.8, "PBEsol": -3.14, "PBEsol on the mesh": -2.16}, "axial_b_MHz": {"HSE06": 0.33, "DD-PBE0": 0.35, "r²SCAN": 0.58, "PBEsol": 0.62, "PBEsol on the mesh": 0.53}, "principal_values_in_HSE06_MHz": [-2.06, -1.89, -0.98], "axis_of_b_in_HSE06": "-0.07 0.93 -0.36", "quadrupole_coupling_eQVzz/h_MHz": {"HSE06": 2.19, "DD-PBE0": 2.22, "r²SCAN": 1.95, "PBEsol": 1.64, "PBEsol on the mesh": 1.52}, "η_in_HSE06": 0.23}], "agreement_between_methods": {"about": "Each is against HSE06. The overlap is 1 − Σ|s − s′|/Σ(|s| + |s′|) over all atoms, and is 1 where their spins are the same. The counts and the mean are over the shells above that have a principal value of 5 MHz or more in HSE06, and the mean is of the changes' sizes, in the principal value whose axis lies nearest to that of HSE06's largest. DD-PBE0 has nearly HSE06's share of exact exchange in this host, so their agreement is little test.", "DD-PBE0": {"overlap_of_the_atoms'_spins": 0.99, "shells_with_the_same_sign_of_a": "6 of 6", "same_strongest_shell": true, "mean_change_in_the_largest_principal_value_percent": 1}, "r²SCAN": {"overlap_of_the_atoms'_spins": 0.69, "shells_with_the_same_sign_of_a": "6 of 6", "same_strongest_shell": true, "mean_change_in_the_largest_principal_value_percent": 13}, "PBEsol": {"overlap_of_the_atoms'_spins": 0.55, "shells_with_the_same_sign_of_a": "6 of 6", "same_strongest_shell": true, "mean_change_in_the_largest_principal_value_percent": 23}}, "host_crystal": {"space_group": "P6_3mc", "primitive_cell_Å": ["3.2354 0.0000 0.0000", "-1.6177 2.8020 0.0000", "0.0000 0.0000 5.2115"], "supercell_matrix": [[2, 4, -1], [1, -3, -1], [-4, -3, -1]], "nearest_image_Å": 12.4}, "run_times": ["a rough start in PBEsol or PBEsol+U, an HSE06 relaxation, and the couplings in HSE06 and then in the three other methods, and in PBEsol on a mesh, in VASP (139 atoms): 6,915 s on 32 vCPUs (AMD EPYC)."]}